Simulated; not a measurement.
{"formula": "BiTaO4", "space_group": "Pnna", "property": "point defect", "of": {"defect": "Cl on O's site", "site": ["O", "8e", 0.1435, 0.6959, 0.0058]}, "method": {"name": "HSE06 supercell at one k-point, with the atoms held where r²SCAN left them after a search in PBEsol, and corrected for its size", "program": "VASP 6.6.1, with our DFT code for the band gap and the permittivities, and pydefect 0.10.1 for the correction", "known_error": "Twenty donors' levels were 0.13 eV from measured ones on average, but the eight deeper than 0.1 eV were 0.3 off and the worst 1.2."}, "notes": ["Charges from +1 to −1 were calculated, in a supercell of 96 atoms whose images lie 11.3 Å apart. There, at one mean-value k-point, away from Γ, VASP relaxed twelve defect structures with PBEsol, and then, with r²SCAN, the best at each charge that the defect held. A relaxation stops, often at its first step in the second functional, once it is predicted to gain under 4 meV more in the first or 8 meV in the second, and that gain is counted. One that runs out of steps may have up to 50 meV left. The size correction (after Kumagai and Oba) uses a static permittivity of 30 to 112 by axis. Of two sites it is on the one that is lowest at a charge of +1, by 0.62 eV in PBEsol. Its other charges were started only there, and on another site its levels may differ.", "Only the nearest neighbours are listed, so longer bonds may be left out.", "In such a compound of Bi and Ta, HSE06's gap may be too wide as well as too narrow, and the levels' depths err with it.", "The remaining notes are on the crystal's structure and ground state.", "With spin–orbit coupling a gap in r²SCAN is usually too narrow, so it needn't be nearer the real one than the gap without."], "caution": "Some of these results are doubtful; see the notes after them.", "structure": {"cell": {"a": 5.66, "b": 11.801, "c": 4.985}, "sites": [["Bi", "4c", 0.25, 0, 0.2209], ["Ta", "4d", 0.6361, 0.25, 0.25], ["O", "8e", 0.0849, 0.0977, 0.9123], ["O", "8e", 0.1435, 0.6959, 0.0058]], "relaxed_in": "r²SCAN", "starting_structure": "a measured one from the Crystallography Open Database"}, "values": {"host_band_gap_eV": 4.45, "stable_charges": null, "transition_levels": [{"charges": "+1/-1", "above_valence_band_eV": null, "below_conduction_band_eV": null}]}, "ground_state": {"method": "r²SCAN", "program": "our DFT code", "energy_above_hull_meV_per_atom": 0, "magnetic_order": "none"}, "notes_on_the_results": {"notes": ["VASP then ran HSE06 on four of the defect's structures and on the perfect cell, with the atoms held. Those are the states that were stable in r²SCAN or might become so, and the hybrid hasn't tested any other charge. The valence-band top is the perfect cell's highest level, moved by r²SCAN's step from its k-point to the true top, and the gap of 4.5 eV is HSE06's by our DFT code. These values leave out spin–orbit coupling, which narrows the ground state's gap by 0.27 eV.", "The study in r²SCAN has these doubts. At a charge of −1, but for the move of the conduction-band bottom to HSE06's, electrons are bound hardly more deeply than in the perfect crystal, if at all, and may lie on the host. So that charge isn't counted. Whether a charge more negative than +1 is stable isn't known, since that turns on an energy that this method can't give. The hybrid ran only on its structures, so a level beside a charge of −1 isn't settled here either.", "As the Fermi level rises through the gap, the defect's charge seems to go from +1 to −1. (+1/−1) isn't settled, and came out 3.68 eV above the valence-band top and 0.78 eV below the conduction-band bottom. It takes more than one electron at once (negative U), and there the charge 0 lies 0.37 eV higher.", "Counting from the valence-band top, the study from r²SCAN's energies, in the same gap, has (+1/−1) at 3.67 eV. Not all of that study's levels are settled.", "At a charge of +1, it has 2 Ta at 2.49 to 2.55 Å, 5 O at 2.81 to 3.01 Å and 1 Bi at 2.86 Å, where O had 2 Ta at 1.89 to 2.10 Å, 5 O at 2.67 to 2.85 Å and 1 Bi at 2.75 Å, and lies 0.5 Å off the site. At a charge of −1, it has 2 Ta at 2.51 to 2.55 Å, 4 O at 2.81 to 2.99 Å and 2 Bi at 2.90 to 3.04 Å, where O had 2 Ta at 1.89 to 2.10 Å, 4 O at 2.67 to 2.85 Å and 1 Bi at 2.75 Å, and lies 0.5 Å off the site.", "At a charge of −1, HSE06 leaves a force of 0.7 eV/Å, net of any in the perfect cell, on an atom, so that state might gain up to some tenths of an eV by relaxing.", "The remaining notes are on the crystal's structure and ground state.", "Without spin–orbit coupling, a wide gap in r²SCAN of an oxide of Bi is typically within about 10% of the measured edge of absorption."]}, "run_times": {"this_property": ["Our DFT code, r²SCAN single point (24 atoms, 24 k-points): 12 s on 4 vCPUs (AMD EPYC).", "Our DFT code, HSE06 single point with band energies (24 atoms, 18 k-points, bands at 3 k-points): 68 s on 16 vCPUs (AMD EPYC).", "Our DFT code, r²SCAN single point with band energies (24 atoms, 64 k-points, bands at 4 k-points): 22 s on 4 vCPUs (AMD EPYC).", "Our DFT code, r²SCAN DFPT Γ-point phonons, permittivity and Born charges with their ground state (24 atoms, 24 k-points, further k-points of its own for the field's response): 68 s on 16 vCPUs (AMD EPYC).", "Our DFT code, r²SCAN DFPT Γ-point phonons with their ground state (24 atoms, 120 k-points): 2.3 min on 16 vCPUs (AMD EPYC).", "pydefect, finite-size charge corrections, 19 runs: 2 to 3 s each on 4 vCPUs, summing to 44 s.", "Its runs, timed or not, include those on the perfect crystal, and the semilocal search for the defect's structures."]}}